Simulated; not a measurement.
{"step": "CH2CCH2* + O* → CH2CCH* + OH*", "face": "Ir(211)", "about": "Part of a network of reactions for the thermal atomic layer deposition of Ir on itself. The slab was cut from the crystal at rev-vdW-DF2's lattice (a = 3.859 Å), and is 8.5 Å thick, with its lowest 50% of atoms held. It has (111) terraces three atoms wide, between (100) steps. In rev-vdW-DF2's tests of this slab with Cl, CO and an adatom, a finer k-mesh than the energies' moved an energy of adsorption by up to 0.008 eV (0.4%), a wider cell (where the site was the same) by 0.009 eV (0.5%), and more held layers by 0.02 eV (1.2%), where the percentages are of those energies' mean size.", "method": "Plane-wave PAW DFT in our DFT code. rev-vdW-DF2 made the structures and vibrations, from starts that learned potentials proposed, and r²SCAN+rVV10, optB88-vdW and RPBE are single points on those structures. optB88-vdW is close kin to rev-vdW-DF2, so their agreement shows little, and RPBE has no dispersion, so it binds large fragments too weakly. A star marks what is adsorbed. Each fragment is alone in its cell on a clean face, where a film that grows is crowded and rough. Energies are electronic, with no zero-point energy unless they say so. The slab is Ir72, with its lowest 36 atoms held, in a cell of 1.09 nm² by 25 Å, with a dipole correction. Its k-mesh is 2×2 shifted for structures and 3×3 shifted for energies, which are extrapolated from a Gaussian smearing of 0.2 eV. Each energy had a search for lower electronic states. rev-vdW-DF2's also tested for a magnet, and the other methods have spin only where it found one. Wavenumbers are with the slab held still, so by the reduced mass the stretch of a bond to one of its atoms is too low, by up to about half where that atom is much the lighter. Reactants and products are each at their lowest found, and apart, from runs that aren't among those timed here. Atoms count as bonded within 1.22 times the sum of their covalent radii plus 0.1 Å, and hollows of different stacking aren't told apart.", "search": "The learned potential PET-MAD began 18 scans and 40 guesses with the bonds half made, and refined the lowest, which it also tried at 24 other places. Another learned potential climbed from 32 copies of the lowest tops. DFT tried 3 of the lowest paths, and a lower one may exist. Moves between sites and conformers are taken to be faster than the step. One calculator jumped between all these structures, which is the likely cause of any warning on its trajectory's energy.", "known_errors": ["Against 15 barriers of small molecules on Ru, Rh, Ir and NiAl, derived from measurements (three are those of functionals that match molecular beams, one of them RPBE), the mean absolute error was 0.41 eV (46% of the mean size) in rev-vdW-DF2, 0.50 (55%) in r²SCAN+rVV10, 0.35 (39%) in optB88-vdW and 0.16 (18%) in RPBE. On average rev-vdW-DF2 put the 7 from the gas 0.56 eV (77%) too low, the 5 splittings on the surface 0.29 eV (31%) too low and the 3 recombinations 0.28 eV (22%) too high. In rev-vdW-DF2, 29 differences between them of over 0.2 eV (0.87 on average) were 58% off, and 86% had the right sign. So rev-vdW-DF2 missed our pass mark (0.2 eV and 25%, with differences under 50% off and 85% right in sign). RPBE met it. Trends between faces are barely tested. No measured case had a halogen, a precursor or a large ligand, or was on Mo or a silicide.", "A random 162 steps were searched again on PET-MAD alone, about three times as hard and from another seed. In rev-vdW-DF2 its top was over 0.1 eV lower (about 14% of a typical barrier) in 24, and that much higher in 11. Only 10 of the lower ones were converged saddles that lead to the products, and those were at most 0.5 eV lower.", "As a test of the program alone, VASP made r²SCAN+rVV10 single points on the same structures for 1099 steps of smaller fragments without spin. Its barriers differed from our DFT code's by a mean 0.004 eV (0.6% of their mean size), and by at most 0.03."], "outcome": "The top is a saddle that was converged on DFT's forces, with a negative curvature along its mode. DFT relaxations from its two sides gave the structures before and after it. Those could stop at 0.05 eV/Å, so either may be a shelf and no true minimum.", "top_above_the_reactants_eV": {"rev-vdW-DF2": 1.77, "r²SCAN+rVV10": 1.86, "optB88-vdW": 1.8, "RPBE": 1.68, "range": "0.18 eV, 10% of their mean size (0.09 eV without RPBE)"}, "reaction_energy_eV": {"rev-vdW-DF2": -0.19, "r²SCAN+rVV10": -0.37, "optB88-vdW": -0.06, "RPBE": 0.09, "range": "0.46 eV, 259% of their mean size (0.31 eV without RPBE)", "signs": "differ, but only by RPBE's"}, "rates": {"about": "By transition-state theory, at kT/h over the highest in free energy of the top and the two sides, with no tunnelling, diffusion or count of equivalent paths. Where two fragments meet, a constant is per site, and is to be multiplied by both coverages. The adsorbate's atoms vibrate harmonically on a rigid slab, with imaginary modes and those under 50 cm⁻¹ raised to that, which understates the entropy of what is loosely bound.", "°C": [200, 300, 400], "forward": {"rev-vdW-DF2_zero_point_change_to_the_top_eV": -0.18, "rev-vdW-DF2_prefactor_over_the_top_at_300_°C_per_s": "2.6e+13", "log10_rate_constant_per_s": {"rev-vdW-DF2": [-3.5, -0.5, 1.7], "r²SCAN+rVV10": [-4.6, -1.4, 0.9], "optB88-vdW": [-3.9, -0.8, 1.4], "RPBE": [-2.6, 0.3, 2.3], "range": [2.0, 1.7, 1.4], "range_without_RPBE": [1.1, 0.9, 0.8]}}, "backward": {"rev-vdW-DF2_zero_point_change_to_the_top_eV": -0.18, "rev-vdW-DF2_prefactor_over_the_top_at_300_°C_per_s": "2.5e+13", "log10_rate_constant_per_s": {"rev-vdW-DF2": [-5.6, -2.2, 0.2], "r²SCAN+rVV10": [-8.6, -4.7, -1.9], "optB88-vdW": [-4.6, -1.4, 0.9], "RPBE": [-1.7, 1.0, 2.9], "range": [6.9, 5.7, 4.8], "range_without_RPBE": [4.0, 3.3, 2.8]}}}, "in_rev-vdW-DF2": {"apart": {"CH2CCH2*": "C to 1 Ir (×2); C to 2 Ir", "O*": "O to 2 Ir", "CH2CCH*": "C to 2 Ir (×2); C to 1 Ir", "OH*": "O to 2 Ir"}, "along_the_path": {"before": {"eV_against_the_top_on_the_structures_mesh": -1.71, "parting_C5–H7_Å": 1.1, "forming_H7–O8_Å": 4.17, "bonded": "C to 1 Ir (×2); C to 2 Ir; O to 2 Ir"}, "top": {"eV_against_the_top_on_the_structures_mesh": 0.0, "parting_C5–H7_Å": 1.37, "forming_H7–O8_Å": 1.23, "bonded": "C to 1 Ir (×3); O to 1 Ir"}, "after": {"eV_against_the_top_on_the_structures_mesh": -0.85, "parting_C5–H7_Å": 3.34, "forming_H7–O8_Å": 0.98, "bonded": "C to 1 Ir (×2); C to 2 Ir; O to 1 Ir"}}, "at_the_top": {"bonds_to_the_slab_Å": {"C1–Ir(s)": [2.16], "C4–Ir(s)": [2.01], "C5–Ir(s)": [2.12], "O8–Ir(s)": [1.83]}, "own_bonds_Å": {"C1–H2": 1.1, "C1–H3": 1.1, "C1–C4": 1.42, "C4–C5": 1.35, "C5–H6": 1.1, "C5–H7": 1.37, "H7–O8": 1.23}, "bader_charge_e": -0.65, "bader_charges_e": {"C1": -0.09, "H2": 0.06, "H3": 0.08, "C4": -0.23, "C5": -0.2, "H6": 0.1, "H7": 0.41, "O8": -0.78}, "work_function_eV": {"clean": 5.53, "with_it": 5.23}, "d_band_centre_of_the_bonded_atoms_when_clean_eV": -1.9, "largest_move_of_a_slab_atom_Å": 0.12, "wavenumbers_cm-1": "1438i 89 127 166 212 338 388 433 488 560 641 683 755 873 929 944 1017 1169 1234 1368 1566 2942 3017 3030", "structure_Å": "C1 0.00 0.00 1.87; H2 0.29 -0.56 2.77; H3 0.74 0.76 1.57; C4 -1.36 0.41 1.78; C5 -2.66 0.42 2.17; H6 -3.22 -0.34 2.71; H7 -3.36 1.60 2.22; O8 -4.13 2.50 1.89; Ir(s) -0.28 -1.15 0.07; Ir(s) -2.39 0.57 0.06; Ir(s) -4.57 2.33 0.12"}}, "run_times": ["a search for a fragment's poses with the learned potential PET-MAD (79 atoms): 444 s on 16 vCPUs (Intel Xeon).", "a search for a step's saddles with the learned potential PET-MAD (80 atoms): 1,419 s on 16 vCPUs (Intel Xeon).", "rev-vdW-DF2 search for a saddle and its ends in our DFT code, with the learned potential PET-MAD choosing the steps (80 atoms): 2,294 s on 16 vCPUs (Intel Xeon).", "rev-vdW-DF2 relaxation of a slab in our DFT code (72 atoms): 37 s on 16 vCPUs (AMD EPYC).", "rev-vdW-DF2 single point on a slab in our DFT code, with a search for lower electronic states, 3 runs (72 to 80 atoms): 23 to 1,207 s each on 16 vCPUs (AMD EPYC, Intel Xeon).", "r²SCAN+rVV10 single point on a slab in our DFT code, with a search for lower electronic states, 2 runs (72 to 80 atoms): 120 to 199 s each on 16 vCPUs (AMD EPYC).", "optB88-vdW single point on a slab in our DFT code, with a search for lower electronic states, 2 runs (72 to 80 atoms): 48 to 157 s each on 16 vCPUs (AMD EPYC, Intel Xeon).", "RPBE single point on a slab in our DFT code, with a search for lower electronic states, 2 runs (72 to 80 atoms): 37 to 162 s each on 16 vCPUs (AMD EPYC, Intel Xeon).", "searches for saddles and their ends with a learned potential, and not DFT (80 atoms): 19 s on one shared H100.", "rev-vdW-DF2 force constants of an adsorbate by finite differences in our DFT code, 2 runs (80 atoms): 439 to 1,040 s each on 16 vCPUs (AMD EPYC, Intel Xeon)."]}